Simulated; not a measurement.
{"material": "amorphous SiO₂/largely crystalline HfO₂ with an oxide layer of Sr, at 3.6×10¹⁴ cations/cm²", "family": "thinner and thicker dipole layers between amorphous silica and largely crystalline hafnia", "design": {"dopant": "Sr", "codopant": null, "share": 50, "cations": 4}, "added_cations_1e14_per_cm2": {"Sr": 3.63}, "method": "Learned potentials made this structure. NEP89 quenched the two films, and PET-MAD relaxed them, and then, with every mass set to 25 u, melted the middle of the stack at 5000 K, held it at 3200 K for 4.5 ps, cooled it to 1400 K in 9 ps and then to 100 K, and relaxed it. r²SCAN at 500 eV (PAW, Γ point, dipole correction) then relaxed it for up to 12 steps, towards 0.12 eV/Å. Atoms tagged 0 stayed where the potentials put them, and those tagged 2 moved as one body. The undoped stacks' and crystalline oxides' values were calculated beforehand in the DFT code, with the same PAW files. A threshold shift is the vacuum step of a blank, which is the same stack with a layer of HfO₂, less this stack's. The blank's layer has as many cations as this one. What HSE06 adds to the blank is taken from a blank with eight. No cell was tested for whether bonds still join the silica to the hafnia.", "check_against_measurements": "At this dose the method failed its check. With La, Al and Y, mean shifts from the blank were 0.165 V off, where predicting no shift gives 0.166, though the three came out in the measured order. From the stack with no layer, which wasn't the check's zero, they were 0.05 V off. The measured values were interpolated or scaled from other doses, and the other elements and quantities are unchecked at this one. Measured with Sr alone, in other stacks: the most negative of five caps of unknown dose (Kirsch et al., Applied Physics Letters, 2008), whose shifts were 0.25 to 0.6 V in size (Sivasubramani et al., VLSI Symposium 2007).", "limits": "There is no silicon channel, gate metal or fixed charge, and the layer was put at the interface by hand. The potentials have no explicit long-range electrostatics. PET-MAD's energies favour large dipoles more than r²SCAN's do, so it probably exaggerates differences between layers. The slab's free faces can set its gap. The melt's height is fixed by an assumed volume for each oxide, which the added thickness mostly repeats.", "note": "This is one small glass. Its step scatters from glass to glass by 0.6 to 1.2 V, depending on the layer, so only the mean of many is a prediction. A state's shares are as the DFT code divides it among the atoms, and another division would give other shares.", "zero_of_the_shifts": "The blank only adds HfO₂ to HfO₂, which should shift nothing, yet its vacuum step lies 0.21 ± 0.05 V from that of the stack with no layer, for an unknown cause. So the zero of these shifts is unsure by about that much, and those from the blank were mostly more negative than the measured ones.", "threshold_shift_of_all_cells_V": {"mean": -0.639, "standard_error": 0.076, "cells": 128, "mean_from_the_stack_with_no_layer": -0.425}, "r2SCAN": {"vacuum_step_hafnia_less_silica_eV": -1.323, "slab_gap_eV": 4.202, "highest_filled_state_shares": {"O": 0.94, "Si": 0.0, "Hf": 0.05, "Sr": 0.0}, "lowest_empty_state_shares": {"O": 0.4, "Si": 0.0, "Hf": 0.6, "Sr": 0.0}, "threshold_shift_V": 0.659, "largest_force_left_eV_per_angstrom": 0.12, "dopants": {"Sr": {"effective_coordination_number": 5.42, "oxygen_bond_angstrom": 2.514, "share_of_its_oxygens_on_Si": 0.53, "share_of_its_oxygens_on_Hf": 0.58}}, "Si_O_Si_bridges": 45, "oxygens_on_one_Si": 6, "O_O_bonds": 0}, "structure_from_the_learned_potentials": {"cell_angstrom": [10.5, 10.5, 28.0], "elements": "O Si Si O Si Si O O O O O O O O Si Si O Si O O Si O Si O O O O O O O O O Si Si Si Si O Si O O O O O O O O O Si Si Si O O Si O Si Si Si O O Si O Si O O O O O O O O Si O O O O Hf O Hf Hf O O Hf O O Hf O O O O O O O O O Hf O O O O Hf Hf O Hf Hf Hf O O Hf O Hf O O Hf Hf Hf O Hf O Hf Hf O Hf O O O O O O O O O O O O Hf O O Hf O O Hf Hf O O Sr O Sr Sr Sr O O O", "tags": "00111101010010011110101010000111100000111001111110000100010111100000100121211221211121122222111212121221122221222221121211111112212111122221121211111111", "positions_angstrom": [[3.792, 8.636, 7.879], [7.759, 6.128, 6.146], [9.21, 1.133, 9.541], [6.815, 0.912, 13.032], [10.408, 8.83, 9.137], [1.976, 9.804, 11.361], [2.529, 9.743, 5.95], [4.084, 5.435, 10.099], [0.84, 8.974, 7.753], [9.705, 7.339, 9.253], [9.82, 1.981, 8.281], [0.315, 0.647, 6.261], [0.857, 9.02, 10.473], [5.934, 2.507, 5.855], [5.158, 8.145, 8.62], [5.7, 0.399, 12.042], [7.829, 3.762, 12.318], [3.199, 1.187, 9.28], [5.154, 9.49, 12.646], [5.305, 6.587, 8.238], [10.342, 0.901, 12.452], [7.894, 6.068, 7.757], [5.041, 6.451, 10.987], [7.062, 10.428, 5.81], [5.885, 3.153, 10.387], [6.581, 5.103, 5.698], [7.075, 1.338, 8.008], [5.059, 8.904, 5.572], [7.426, 7.683, 5.737], [5.125, 7.94, 10.246], [2.647, 8.746, 12.431], [5.991, 0.257, 10.453], [7.293, 4.272, 10.858], [0.003, 4.905, 6.285], [1.467, 10.311, 7.034], [2.9, 5.617, 6.079], [6.392, 8.9, 7.877], [5.436, 4.038, 6.163], [6.444, 5.652, 11.13], [4.166, 4.106, 12.372], [7.852, 1.851, 10.096], [0.161, 3.307, 6.131], [8.515, 2.015, 5.959], [4.483, 6.878, 12.462], [9.71, 10.271, 13.387], [10.148, 1.152, 10.86], [3.121, 2.605, 10.168], [8.91, 3.422, 13.569], [6.255, 1.513, 9.41], [7.073, 1.446, 6.389], [10.377, 5.223, 7.884], [4.625, 1.343, 8.587], [3.629, 8.592, 6.243], [8.516, 4.808, 9.885], [6.535, 8.962, 6.238], [9.963, 1.967, 6.661], [4.356, 5.309, 8.503], [1.439, 0.434, 12.424], [9.2, 5.596, 5.564], [4.268, 2.986, 11.271], [3.048, 10.458, 10.352], [4.107, 8.368, 13.076], [9.284, 10.023, 9.112], [1.372, 5.433, 5.611], [4.016, 4.548, 5.492], [2.956, 5.472, 7.704], [5.168, 4.098, 7.778], [2.117, 0.875, 8.108], [1.519, 4.593, 16.459], [3.246, 7.139, 5.671], [9.157, 5.873, 8.736], [4.543, 1.591, 12.113], [4.245, 7.564, 22.508], [0.724, 3.989, 18.876], [0.747, 10.378, 22.463], [6.044, 0.197, 18.34], [4.328, 9.172, 18.74], [0.747, 3.758, 20.973], [4.247, 9.01, 20.986], [7.793, 1.289, 18.485], [5.999, 5.173, 20.492], [2.198, 5.483, 18.278], [7.76, 6.589, 18.806], [0.703, 1.32, 18.681], [4.246, 3.757, 20.976], [10.051, 2.361, 13.127], [9.495, 4.1, 16.911], [5.999, 10.423, 20.502], [0.746, 5.123, 22.448], [7.744, 10.377, 22.463], [7.749, 5.124, 22.448], [2.497, 5.172, 20.492], [3.301, 6.662, 17.186], [9.151, 9.348, 16.692], [2.461, 0.196, 18.371], [7.744, 2.32, 22.504], [6.213, 4.1, 16.852], [7.744, 7.564, 22.507], [9.598, 1.519, 16.698], [5.996, 6.419, 22.078], [7.692, 8.015, 17.306], [4.244, 2.318, 22.506], [0.747, 9.011, 20.989], [0.658, 2.733, 17.263], [7.825, 2.782, 17.069], [2.497, 2.643, 20.691], [9.497, 7.897, 20.697], [7.746, 9.01, 20.987], [9.495, 10.423, 20.507], [6.089, 5.362, 18.36], [5.996, 7.896, 20.695], [2.496, 10.424, 20.504], [9.496, 6.418, 22.078], [9.495, 1.176, 22.087], [2.496, 6.419, 22.078], [0.568, 6.544, 18.275], [9.408, 5.479, 18.458], [0.746, 2.32, 22.503], [9.59, 0.016, 18.333], [5.996, 1.172, 22.085], [6.179, 9.406, 16.701], [10.428, 5.665, 15.549], [5.894, 6.928, 17.116], [9.689, 4.768, 13.97], [7.752, 4.012, 18.827], [3.991, 3.512, 15.372], [2.478, 1.922, 16.999], [9.495, 2.644, 20.693], [4.25, 10.376, 22.46], [4.018, 8.118, 14.666], [4.247, 5.123, 22.449], [4.197, 4.272, 18.628], [1.116, 6.896, 14.721], [0.761, 9.38, 18.862], [4.267, 8.342, 16.801], [9.497, 5.172, 20.491], [5.994, 2.644, 20.692], [7.745, 3.759, 20.974], [2.497, 7.898, 20.696], [4.33, 1.245, 18.571], [4.404, 2.802, 17.092], [2.496, 1.174, 22.086], [7.744, 9.275, 18.89], [0.746, 7.564, 22.507], [3.194, 5.527, 14.458], [6.071, 1.604, 16.617], [5.745, 2.95, 13.95], [1.077, 9.233, 14.804], [7.964, 0.203, 14.935], [8.031, 2.865, 14.83], [2.696, 9.635, 16.677], [8.958, 6.601, 16.525]]}, "structure_after_r2SCAN": {"cell_angstrom": [10.5, 10.5, 28.0], "elements": "O Si Si O Si Si O O O O O O O O Si Si O Si O O Si O Si O O O O O O O O O Si Si Si Si O Si O O O O O O O O O Si Si Si O O Si O Si Si Si O O Si O Si O O O O O O O O Si O O O O Hf O Hf Hf O O Hf O O Hf O O O O O O O O O Hf O O O O Hf Hf O Hf Hf Hf O O Hf O Hf O O Hf Hf Hf O Hf O Hf Hf O Hf O O O O O O O O O O O O Hf O O Hf O O Hf Hf O O Sr O Sr Sr Sr O O O", "tags": "00111101010010011110101010000111100000111001111110000100010111100000100121211221211121122222111212121221122221222221121211111112212111122221121211111111", "positions_angstrom": [[3.792, 8.636, 7.879], [7.759, 6.128, 6.146], [9.196, 1.132, 9.52], [6.822, 0.956, 12.915], [10.384, 8.834, 9.114], [1.981, 9.789, 11.294], [2.529, 9.743, 5.95], [4.076, 5.441, 10.088], [0.84, 8.974, 7.753], [9.688, 7.347, 9.241], [9.82, 1.981, 8.281], [0.315, 0.647, 6.261], [0.83, 9.033, 10.438], [5.934, 2.507, 5.855], [5.158, 8.145, 8.62], [5.696, 0.395, 11.972], [7.827, 3.706, 12.221], [3.195, 1.195, 9.263], [5.166, 9.5, 12.608], [5.305, 6.587, 8.238], [10.358, 0.868, 12.371], [7.894, 6.068, 7.757], [5.082, 6.429, 10.945], [7.062, 10.428, 5.81], [5.862, 3.123, 10.32], [6.581, 5.103, 5.698], [7.075, 1.338, 8.008], [5.059, 8.904, 5.572], [7.426, 7.683, 5.737], [5.163, 7.932, 10.239], [2.671, 8.687, 12.287], [6.01, 0.223, 10.394], [7.304, 4.214, 10.77], [0.003, 4.905, 6.285], [1.467, 10.311, 7.034], [2.9, 5.617, 6.079], [6.392, 8.9, 7.877], [5.436, 4.038, 6.163], [6.468, 5.602, 11.051], [4.183, 4.102, 12.3], [7.846, 1.868, 10.081], [0.161, 3.307, 6.131], [8.515, 2.015, 5.959], [4.55, 6.862, 12.42], [9.678, 10.201, 13.215], [10.186, 1.172, 10.794], [3.088, 2.619, 10.127], [8.927, 3.411, 13.439], [6.237, 1.511, 9.391], [7.073, 1.446, 6.389], [10.377, 5.223, 7.884], [4.625, 1.343, 8.587], [3.629, 8.592, 6.243], [8.542, 4.779, 9.844], [6.535, 8.962, 6.238], [9.963, 1.967, 6.661], [4.356, 5.309, 8.503], [1.453, 0.395, 12.385], [9.2, 5.596, 5.564], [4.255, 2.976, 11.212], [3.06, 10.451, 10.311], [4.116, 8.359, 12.967], [9.252, 10.022, 9.092], [1.372, 5.433, 5.611], [4.016, 4.548, 5.492], [2.956, 5.472, 7.704], [5.168, 4.098, 7.778], [2.117, 0.875, 8.108], [1.519, 4.643, 16.224], [3.246, 7.139, 5.671], [9.157, 5.873, 8.736], [4.526, 1.572, 12.03], [4.215, 7.659, 22.258], [0.694, 4.063, 18.638], [0.718, 10.473, 22.213], [6.024, 0.268, 18.1], [4.318, 9.256, 18.515], [0.717, 3.853, 20.723], [4.218, 9.105, 20.736], [7.771, 1.362, 18.254], [5.97, 5.268, 20.241], [2.165, 5.541, 18.049], [7.731, 6.671, 18.56], [0.675, 1.401, 18.465], [4.217, 3.852, 20.725], [10.061, 2.306, 13.091], [9.487, 4.158, 16.687], [5.969, 10.518, 20.251], [0.716, 5.218, 22.198], [7.715, 10.472, 22.212], [7.719, 5.22, 22.198], [2.468, 5.267, 20.242], [3.304, 6.736, 17.033], [9.158, 9.384, 16.472], [2.438, 0.279, 18.137], [7.715, 2.415, 22.254], [6.192, 4.166, 16.608], [7.715, 7.659, 22.256], [9.588, 1.565, 16.48], [5.966, 6.515, 21.828], [7.666, 8.072, 17.062], [4.215, 2.413, 22.256], [0.717, 9.106, 20.738], [0.642, 2.788, 17.034], [7.809, 2.851, 16.859], [2.468, 2.738, 20.44], [9.467, 7.992, 20.446], [7.717, 9.106, 20.736], [9.466, 10.518, 20.256], [6.053, 5.436, 18.105], [5.966, 7.992, 20.445], [2.466, 10.519, 20.253], [9.466, 6.513, 21.828], [9.465, 1.271, 21.837], [2.467, 6.514, 21.828], [0.537, 6.6, 17.984], [9.372, 5.558, 18.215], [0.717, 2.415, 22.252], [9.575, 0.08, 18.095], [5.966, 1.267, 21.834], [6.159, 9.474, 16.46], [10.41, 5.704, 15.332], [5.878, 6.986, 16.857], [9.707, 4.774, 13.759], [7.721, 4.103, 18.582], [3.945, 3.541, 15.187], [2.459, 1.974, 16.793], [9.466, 2.74, 20.442], [4.221, 10.471, 22.21], [3.962, 8.119, 14.541], [4.218, 5.218, 22.198], [4.174, 4.345, 18.403], [1.095, 6.92, 14.5], [0.741, 9.453, 18.608], [4.254, 8.407, 16.602], [9.468, 5.267, 20.24], [5.965, 2.739, 20.441], [7.716, 3.854, 20.723], [2.468, 7.993, 20.446], [4.311, 1.321, 18.365], [4.38, 2.856, 16.9], [2.467, 1.269, 21.835], [7.713, 9.351, 18.639], [0.717, 7.659, 22.257], [3.139, 5.512, 14.251], [6.042, 1.67, 16.399], [5.753, 2.972, 13.86], [1.027, 9.236, 14.681], [7.981, 0.24, 14.775], [8.029, 2.9, 14.695], [2.688, 9.704, 16.458], [8.916, 6.648, 16.266]]}, "run_times": ["melt and quench of 2 cells with the learned potential PET-MAD, 64 runs (152 atoms): 2,214 to 6,472 s each on 4 vCPUs (AMD EPYC, Intel Xeon).", "r²SCAN relaxation, 128 runs (152 atoms): 79 to 532 s each on 16 vCPUs (AMD EPYC, Intel Xeon).", "HSE06 single point, 4 runs (152 atoms): 392 to 471 s each on 16 vCPUs (AMD EPYC)."]}